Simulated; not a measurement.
{"material": "amorphous Lu₀.₆Hf₀.₄O₁.₂₄N₀.₃₁ on Ge₇Sn", "family": "amorphous insulators on silicon, germanium and other cubic channels", "design": {"channel": "Ge7Sn", "host": "Lu", "guest": "Hf", "share": 0.4, "nitrogen": 0.2}, "what": "band alignment of amorphous Lu₀.₆Hf₀.₄O₁.₂₄N₀.₃₁ and Ge₇Sn(001), as the mean of 10 stacks", "method": "A stack is periodic, with two abrupt interfaces on Ge₇Sn(001), and has no native oxide, interlayer, hydrogen or fixed charge. The insulator has just enough extra anions to take the electrons of the faces' cut bonds. The channel is an unstrained, ordered cell of eight atoms, and not a random alloy. The insulator was melted and quenched between the faces by the learned potential PET-MAD, with every mass set to 25 u, under restraints that keep the channel whole, its back bonds free of anions, the anions apart and the film unpolarised. Then r²SCAN relaxed it for up to about eight steps at one k-point, with the channel's inner planes held, and lined up the two sides by the potentials at their atoms. The insulator's edges are medians over 6 cells of the glass alone, which PET-MAD quenched and r²SCAN relaxed. They are from PBE0 with 1/ε∞ of exact exchange, in one snapshot of PET-MAD's zero-point and 300 K vibrations. The channel's edges are HSE06's at r²SCAN's lattice, with the valence edge raised as spin–orbit coupling raises r²SCAN's. The code is our DFT code, but for the channel's lattice and spin–orbit shift and the glass's ε∞, which are VASP's. The optical permittivity is from r²SCAN in VASP.", "check_against_measurements": {"summary": "This method failed its check, against internal photoemission from one group on 12 channels and photoemission from seven groups on silicon. Between channels, a change in the insulator's conduction edge over the channel's valence edge was 0.68 eV off (root mean square), where 0.5 was allowed and predicting no change gives 0.70. A change of insulator was 0.69 eV off for electrons, against 0.64, and 0.87 for holes, against 0.92. Without silica, both were about twice as far off as predicting no change. Against internal photoemission, the conduction edges of insulators other than silica lay 0.5 eV too low on silicon, on average, and 0.5 eV too high on germanium. Barriers for holes were 0.7 eV too high on average, and Al₂O₃'s and HfO₂'s on silicon 0.9 to 2.3 eV too high. Nine of the alloy channels weren't compared, SiGe among them. The channel's gap, which the barrier for electrons subtracts, is unchecked, as are the density, the permittivity and the bonds.", "properties": {}}, "caveats": ["The potential feels no long-range field, and it sets where the ions near the interface end up, and so the interface's dipole. Melting eight pairs again in r²SCAN moved their mean barriers by up to 0.7 eV, and the standard errors leave that out.", "A stack has a gap if r²SCAN gives it over 0.3 eV at its one k-point. The others are averaged in, and the mean is unsound if they are the majority.", "By our own rule, a cell is partly crystallised if its cations' strongest Bragg peak is over half a perfect crystal's. Glassy ones have 0.15 to 0.4 of it, and some lie between.", "The hybrid's gaps of these glasses can miss those of real films by about 2 eV either way. Silica's is 9.9 eV against a measured 8.9 (Afanas'ev and Stesmans, 2000)."], "caution": "Some of these results are doubtful; see the notes after them.", "percent_of_stacks_with_a_gap": 50.0, "channel_gap_ev": 0.019, "values": {"electron_barrier_ev": 2.989, "hole_barrier_ev": 1.572, "insulator_gap_ev": 4.579, "density_g_cm3": 9.403, "optical_permittivity": 4.305}, "standard_errors_of_sampling": {"electron_barrier_ev": 0.096, "hole_barrier_ev": 0.089, "insulator_gap_ev": 0.07, "density_g_cm3": 0.076, "optical_permittivity": 0.036}, "standard_deviation_between_stacks_ev": 0.221, "with_the_glass_edges_from": {"r2scan": {"electron_barrier_ev": 2.543, "hole_barrier_ev": 0.796}, "hse06": {"electron_barrier_ev": 2.821, "hole_barrier_ev": 1.381}, "dielectric_dependent_pbe0_at_rest": {"electron_barrier_ev": 3.112, "hole_barrier_ev": 1.674}}, "partly_crystallised_but_counted_with_the_rest": {"stacks": "0 of 10", "cells_of_the_glass": "1 of 6"}, "definitions": "The barrier for holes is the channel's valence edge less the insulator's, and that for electrons is the insulator's conduction edge less the channel's. By our own rule, the glass's valence edge passes over one filled level for every 20 anions, which in oxides usually puts it 0.2 to 0.7 eV under the highest, and with nitrogen can put it further. Its conduction edge passes over up to as many empty levels that are spread over fewer than ten atoms.", "notes_on_the_results": {"caveats": ["The channel has next to no gap in this calculation, and any that the real one has would lower the barrier for electrons."]}, "run_times": ["r²SCAN and HSE06 on the channel's crystal in our DFT code (8 atoms): 55 s on 16 vCPUs (Intel Xeon).", "melt, quench and vibrations of the glass with PET-MAD, 6 runs (102 atoms): 1,607 to 2,399 s each on 4 vCPUs (AMD EPYC).", "r²SCAN relaxation of the glass in our DFT code, 6 runs (102 atoms): 269 to 1,054 s each on 16 vCPUs (AMD EPYC).", "levels of the glass in our DFT code, once with HSE06 and twice with dielectric-dependent PBE0, 6 runs (102 atoms): 591 to 1,248 s each on 16 vCPUs (AMD EPYC, Intel Xeon).", "melt and quench of the insulator on the channel with PET-MAD, 10 runs (235 atoms): 944 to 1,644 s each on 16 vCPUs (AMD EPYC).", "r²SCAN relaxation of the stack in our DFT code, 10 runs (235 atoms): 434 to 1,047 s each on 16 vCPUs (AMD EPYC, Intel Xeon)."]}